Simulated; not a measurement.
{"formula": "Na2Cd3O4", "space_group": "C2/m", "property": "effective masses", "method": {"name": "r²SCAN without spin–orbit coupling or phonons, as the bare bands' conductivity masses, averaged over each edge's carriers at 300 K", "program": "The DFT code and BoltzTraP2 26.3.1"}, "notes": ["A carrier's mass is the harmonic mean over directions.", "The distance to the next band is the least at one k-point, among the states within 0.1 eV of the edge.", "Values are capped at 50 mₑ. A heavier mass is only rough, and the interpolation's noise can make it far too light.", "Coordinates of k are in the reciprocal axes of the conventional cell.", "The remaining notes are on the crystal's structure and ground state.", "The gap of an oxide of Zn, Cd, In or tetravalent Sn in r²SCAN is often half the real one."], "caution": "Some of these results are doubtful; see the notes after them.", "values": {"electron_mass_mₑ": 0.26, "electron_masses_by_direction_mₑ": {"along b": 0.24, "at 18° from a": 0.25, "at 18° from the normal to the ab plane": 0.31}, "electron_density_of_states_mass_mₑ": 0.26, "effective_density_of_conduction_states_at_300_K_per_cm3": 3.3e+18, "conduction_bottom_at": "Γ", "distance_to_the_next_conduction_band_eV": 3.3, "hole_mass_mₑ": 1.3, "hole_masses_by_direction_mₑ": {"along b": 0.44, "along [10−1]": 8.0, "at 19° from [101]": "over 50"}, "hole_density_of_states_mass_mₑ": 4.2, "effective_density_of_valence_states_at_300_K_per_cm3": 2.2e+20, "valence_top_at": "zone-boundary point k = (1, 0, 0)", "distance_to_the_next_valence_band_eV": 0.13}, "structure": {"cell": {"a": 11.142, "b": 3.317, "c": 8.317, "beta": 122.06}, "sites": [["Na", "4i", 0.3741, 0, 0.6176], ["Cd", "2a", 0, 0, 0], ["Cd", "4i", 0.2008, 0, 0.8116], ["O", "4i", 0.2228, 0, 0.2934], ["O", "4i", 0.4086, 0, 0.1136]], "relaxed_in": "r²SCAN", "starting_structure": "a calculated one from the Alexandria database"}, "ground_state": {"method": "r²SCAN", "program": "dft", "energy_above_hull_meV_per_atom": 22, "magnetic_order": "none"}, "notes_on_the_results": {"notes": ["Holes, whose edge lies at the zone-boundary point k = (1, 0, 0): 0.44 mₑ along b, 8.02 along [10−1] and 100 at 19° from [101], with a harmonic mean of 1.25. Their density-of-states mass, with all bands and valleys, is 4.22 mₑ. At the edge's own wavevector, the next band lies 0.22 eV lower. Among the states within 0.1 eV of the edge, that vertical distance falls to about 0.13 eV.", "The gap of these bands, 0.39 eV, is well under HSE06's with spin–orbit coupling, 1.18, so a light band's mass is probably too light."], "on_the_method": {"known_error": "These bands' gap is far from HSE06's, which our tests don't cover, and a light band's mass can then be off by a factor of two or more."}}, "run_times": {"this_property": ["r²SCAN single point with band energies (9 atoms, 200 k-points, bands at 124 k-points): 17 s on 4 vCPUs (Intel Xeon).", "r²SCAN single point with band energies, 4 runs (9 atoms, 200 k-points): from 5 s (bands at 296 k-points) to 9 s (bands at 320 k-points) on 16 vCPUs, summing to 30 s.", "BoltzTraP2, band interpolation and Boltzmann transport (9 atoms, 3 bands, 635 irreducible k-points): 7 s on 4 vCPUs (Intel Xeon).", "Together these used 9.6 vCPU-minutes."]}}